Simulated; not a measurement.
{"formula": "MgAg2ZnIn", "space_group": "P3m1", "property": "orbital make-up of the electronic states", "method": {"name": "r²SCAN, with Löwdin's projections of the states", "program": "our DFT code", "known_error": "In our tests on 61 crystals, our DFT code and VASP agreed within 0.05 eV on a centre and 1 point on a share nine times in ten, but another choice of orbitals often changes a share by 10 to 60% of itself, and typically moves a centre by 0.1 eV, or by 0.3 for an early metal's d and 0.7 for a metal's p."}, "notes": ["Our DFT code projects the states on free atoms' orbitals, made orthogonal by Löwdin's method, and our own script averages over energy, so counts and shares are approximate.", "A shell's centre is the mean energy of the middle 80% of its filled states, over all its element's atoms, and its marks are the means around their 10% and 90% points. Its count includes its share of the bonds, so a formally empty shell has one too.", "In our tests against measurement (in arXiv:1505.05245 and arXiv:2007.11150), r²SCAN put the d states of Zn and Cd 1.6 to 3.2 eV too high.", "Energies are from the Fermi level, and states are counted down to −12 eV, or −17 for Zn 3d, In 5s and In 5p. A shell may have gaps between its marks, so its centre is a mean and needn't be a level. Weight in a distant band can pull a mark far out, and the centre too.", "Densities of states are of both spins, and are converged to about 5%, except beside narrow peaks and in dips. Those at the Fermi level are averaged over about 0.1 eV, so beside a steep edge they take in its tail.", "These states are calculated without spin–orbit coupling, which would split In 5p."], "caution": "Some of these results are doubtful; see the notes after them.", "structure": {"cell": {"a": 4.565, "c": 5.433}, "sites": [["Mg", "1a", 0, 0, 0], ["Ag", "1b", "1/3", "2/3", 0.1824], ["Ag", "1c", "2/3", "1/3", 0.9035], ["Zn", "1b", "1/3", "2/3", 0.6823], ["In", "1c", "2/3", "1/3", 0.4124]], "relaxed_in": "r²SCAN", "starting_structure": "a calculated one from the Alexandria database"}, "values": {"filled_shells": {"Ag 4d": {"electrons_per_atom": 9.8, "centre_eV": -5.54, "lower_mark_eV": -6.4, "upper_mark_eV": -4.7}, "Zn 3d": {"electrons_per_atom": 10.0, "centre_eV": -7.46, "lower_mark_eV": -7.6, "upper_mark_eV": -6.9}, "In 5s": {"electrons_per_atom": 1.5, "centre_eV": -5.67, "lower_mark_eV": -8.1, "upper_mark_eV": -1.7}, "In 5p": {"electrons_per_atom": 2.9, "centre_eV": -2.68, "lower_mark_eV": -6.4, "upper_mark_eV": -0.5}}, "states_at_the_fermi_level_per_eV_per_atom": 0.25, "mean_states_per_eV_per_atom_in_ranges_from_the_fermi_level": {"−1.5 to 0 eV": 0.33, "−0.3 to 0 eV": 0.26, "0 to 0.3 eV": 0.24, "0 to 1.5 eV": 0.2}, "shares_at_the_fermi_level_percent": {"In 5p": 42, "Ag 4d": 5, "In 5s": 4, "the rest": 48}, "states_at_the_fermi_level_per_eV_per_atom_of_its_element": {"Ag 4d": 0.034, "Zn 3d": 0.005, "In 5s": 0.049, "In 5p": 0.52}}, "ground_state": {"method": "r²SCAN", "program": "our DFT code", "energy_above_hull_meV_per_atom": 46, "magnetic_order": "none"}, "notes_on_the_results": {"notes": ["Within 1.5 eV of the Fermi level the density of states, per eV and atom and averaged over about 0.1 eV, is highest (0.41) at −0.70 eV. Within 1.5 eV of the Fermi level it is lowest (0.18) at +1.10 eV.", "The rest of the states lies in shells that aren't named, such as most elements' outer s, or in no orbital, as between the atoms. At the Fermi level it is so large that the named shells are a poor description. Most metals' empty p shells aren't projected on, so their neighbours' counts and shares take in part of that weight."]}, "run_times": {"this_property": ["Our DFT code, r²SCAN single point with density of states (5 atoms, 567 k-points, 3,468-point k-mesh for the density of states): 49 s on 4 vCPUs (AMD EPYC)."]}}